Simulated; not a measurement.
{"formula": "InN", "space_group": "P6_3mc", "property": "the electronic and static permittivities, Born charges and optical vibrations at Γ", "method": {"name": "the dielectric response, starting from the crystal as relaxed in HSE06", "program": "our DFT code", "run_in": "HSE06", "as_run": ["Our DFT code calculated the response to a field and the vibrations at Γ by perturbation theory in HSE06, for the relaxed crystal."], "by_quantity": ["birefringence: HSE06, of the electrons alone, at long wavelengths; in size", "refractive index: HSE06, of the electrons alone, at long wavelengths"], "in_general": "Perturbation theory gives the electronic permittivity and, except in most magnets, the Born charges. Where it can't take the ground state's functional, another stands in. Harmonic vibrations give the ions' part. Against measurements, r²SCAN's electronic permittivity was typically 5% off (HSE06's 2%), at worst 31% high or 66% low, and the top frequency 3%. Across 120 crystals, r²SCAN's static permittivity was typically 4% off below 20, and 21% above. Our DFT code gives the electrons' response and force constants. A repeat uses VASP. Our own scripts take slopes where runs give only forces or Berry phases, impose symmetry and sum rules, find the modes, and apply Gonze and Lee's formulas."}, "notes": ["Our DFT code calculated the response to a field and the vibrations at Γ by perturbation theory in HSE06, for the relaxed crystal."], "values": {"electronic_permittivity": 7.2, "static_permittivity": 12.3, "refractive_index": 2.683, "birefringence": 0.037, "lowest_optical_vibration_at_Γ_in_cm⁻¹": 91, "highest_vibration_at_Γ_without_the_longitudinal_shift_in_cm⁻¹": 590, "highest_vibration_at_Γ_with_the_longitudinal_shift_in_cm⁻¹": 611}, "structure": {"cell": {"a": 3.538, "c": 5.702}, "sites": [["In", "2b", "1/3", "2/3", 0], ["N", "2b", "1/3", "2/3", 0.3796]], "relaxed_in": "HSE06", "starting_structure": "a measured one from the Crystallography Open Database"}, "notes_on_the_results": {"notes": ["Electronic permittivity ε∞, with the ions held: 7.13 in the plane of a and b and 7.33 along c, with a mean of 7.20. Well below the gap and above the vibrations, the mean gives a refractive index of 2.683, and the birefringence is 0.037, with the higher index for a field along c.", "Born charges in e, as means over directions: In +2.92, N −2.92. For a shift and a field along c they are +3.02 and −3.02.", "Static permittivity, with the ions free and the cell held: 11.8 in the plane of a and b and 13.2 along c, with a mean of 12.3. Of the 5.06 that the ions add to the mean, 3.11 comes from the vibration at 475 cm⁻¹ (kinetic energy 89% N and 11% In) and 1.95 from that at 446 cm⁻¹ (89% N and 11% In). The polar vibrations' mean frequency, weighted by what each adds and taken over inverse squares, is 463 cm⁻¹.", "Optical vibrations at Γ, without the longitudinal shift, in cm⁻¹: 91 (×2), 229, 446*, 475* (×2), 491 (×2), 590. Those marked * are infrared-active. The lowest one's kinetic energy is 92% In, and the highest one's 100% N. With the field that a long polar wave brings, the highest frequency in any direction is 611 cm⁻¹, and that vibration's kinetic energy is 89% N and 11% In."]}, "run_times": {"this_calculation": ["Our DFT code, HSE06 DFPT Γ-point phonons with their ground state (4 atoms, 847 k-points): 2.0 min on 32 vCPUs (AMD EPYC).", "Our DFT code, HSE06 single point (4 atoms, 144 k-points): 6 s on 16 vCPUs (Intel Xeon).", "Our DFT code, HSE06 DFPT permittivity and Born charges with their ground state (4 atoms, 144 k-points, 3,240-point non-uniform k-mesh for the field's response in a reduced basis, 48-point k-mesh for the exact exchange in that response): 3.3 min on 16 vCPUs (AMD EPYC).", "Together these used 2.0 vCPU-hours."]}}